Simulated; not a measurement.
{"material": "HfO2 with Y on 12.5% of the cation sites and compensating vacancies on 3.12% of the O sites, with the dopants filling adjacent cation planes in turn, normal to the polar phase's a axis, stress-free", "series": ["HfO2 with 4 Y on cation sites and 2 anion vacancies, in a cell of 32 formula units, stress-free: the dopants' arrangement changes", "HfO2 with 4 X on cation sites and 2 anion vacancies, in a cell of 32 formula units, with the dopants filling adjacent cation planes in turn, normal to the polar phase's a axis, stress-free: the element X changes"], "method": "Plane-wave PAW DFT in our DFT code, with static nuclei, in a neutral periodic cell of 32 formula units, Hf28Y4O62. Structures were searched with the learned potential PET-MAD, which also proposed the steps, and relaxed on r²SCAN+rVV10's forces at the k-point (¼, ¼, ¼). Values in r²SCAN, PBEsol and LDA are each relaxed again in that functional, on its own lattice, and HSE06's are single points on the r²SCAN+rVV10 structures. Energies, gaps and charges are taken on four k-points that include Γ, after a search for lower electronic states, which also tries spin in the main method, and in the others if the gap is narrow. A gap is between the last filled and the first empty level there, a defect's included. The smooth cutoff is centred at 570 eV, or 510 eV in HSE06. The cell's edges are free and its angles held. The polar phase's long axis is a, its polar and spacer layers alternate along b, and its polar axis is c. Space groups are those of the pure oxides. The starting state was tested for a plateau by relaxing its atoms further, towards 0.001 eV/Å, and then its cell if they moved, and any fall of over 0.5 meV per formula unit was kept. The reversed states and any minimum on a route weren't tested so. Coordinations are Hoppe's effective ones, with their weighted bond lengths. The dopants' and vacancies' sites aren't searched again in the reversed state, so it can differ in energy. Uniform reversal is a climbing elastic band on which the rows of anions along c are held in step, as is the ions' net shift along a and b. The atoms are otherwise free. A barrier is its top over the starting state. That top wasn't tested for a second unstable direction, so a lower way may lie beside it. The polarisation is half the charge that a reversal moves along c, by Berry phases. Those phases, and the images' and the reversed state's energies, are at (¼, ¼, ¼). The steepest slope is the field along c at which the band's own path would run downhill throughout. Nothing is relaxed in a field, so it only estimates the intrinsic coercive field. Real films switch by nuclei and moving walls, at lower fields. The free path holds no atoms, and its barrier depends on the cell's size. It was searched with PET-MAD, on which its way between the saddles rests. The other methods have only the saddle that is highest in the main one.", "known_errors": ["The checks against measurements give mean differences, for r²SCAN+rVV10 unless another method is named. Our marks were set beforehand. A value's is in brackets, and changes between compositions or stresses have to be within 50% of their size, with 80% going the right way.", "The polarisation by the tetragonal route, against spontaneous ones inferred from Y-doped HfO2 films: 12% off on 3 values (mark 20%). This met our marks.", "That polarisation, against √3 times the remanent one of (111) HfO2 films with Ce, Y or Zr: 2.1 times as large on 5 values (mark 20%); the changes are 46% off; 2 of 2 go the right way. This missed our marks. A remanent value counts only the part of a film that is polar and switches.", "The steepest slope of a uniform reversal's energy against its polarisation, on the route where it's least, against the coercive fields along c of (111) HfO2 films with Ce, Y or Zr: 7.7 times as large on 5 values (mark 50%). This missed our marks. Films switch by nuclei and moving walls.", "Barriers have no measured values. Other dopants weren't checked, nor the effects of vacancies or strain.", "VASP's r²SCAN+rVV10 differs by 4% on 22 barriers (of 74 meV per formula unit on average).", "In undoped crystals, on 24 barriers (of 106 meV per formula unit on average), the differences from the RPA are 5% for r²SCAN+rVV10, 7% for r²SCAN, 5% for PBEsol, 9% for LDA and 12% for HSE06.", "The free path is searched twice, the second time harder, and the lower sound one is kept. ", "Our DFT code warns that the Berry phases' mesh is coarse, but 2×2×4 k-points changed 15 polarisations by 0.3% at most.", "Another quasi-random arrangement of the dopants changed 48 uniform barriers by 11% on average, and 37 meV per formula unit at most."], "doubts": ["Some of these results are doubtful; see the notes after them."], "starting_state": {"r²SCAN+rVV10": {"a_b_c_A": [5.238, 5.074, 5.088], "volume_per_cation_site_A3": 33.81, "by_element": {"Y": {"coordination": 6.3, "bond_A": 2.268, "bader_charge_e": 2.24}, "Hf": {"coordination": 6.6, "bond_A": 2.126, "bader_charge_e": 2.72}, "O": {"coordination": 3.4, "bond_A": 2.136, "bader_charge_e": -1.38}}, "mean_anion_shifts_from_fluorite_A": {"tetragonal_along_a": 0.298, "polar_along_c": 0.24, "antipolar_along_c": 0.238}}, "gap_eV": {"r²SCAN+rVV10": 4.42, "HSE06": 5.53}}, "uniform_reversal": {"by the tetragonal structure": {"motion": "The threefold oxygens go back through their fluorite sites, and the same layers end polar.", "no_band_to_a_reversed_state": "In r²SCAN+rVV10 the reversed state distorted past our own limits for counting it as that phase, or changed its variant. It ended 0.34 Å rms from the pure polar phase, with 6 atoms over 0.7 Å from its sites, and 34% of the way to the tetragonal phase.", "r²SCAN+rVV10": {"tetragonal_minimum": "a distorted one, in which only 38% of the Hf and Zr that could have eight bonds keep them", "anions'_mean_travel_against_the_cations_A": 0.236, "effective_charge_of_an_anion_over_that_travel_e": -1.98, "images": {"charge_switched_uC_per_cm2": [0.0, 6.6, 14.4, 24.8, 33.4, 40.2, 43.1], "energy_meV_per_formula_unit": [0.0, 11.0, 32.1, 41.5, 32.8, 13.2, 2.6], "largest_force_left_eV_per_A": 0.05}}, "top": {"r²SCAN+rVV10": {"a_b_c_A": [5.187, 5.092, 5.093], "volume_per_cation_site_A3": 33.63, "by_element": {"Y": {"coordination": 6.9, "bond_A": 2.296, "bader_charge_e": 2.25}, "Hf": {"coordination": 6.4, "bond_A": 2.128, "bader_charge_e": 2.73}, "O": {"coordination": 3.3, "bond_A": 2.141, "bader_charge_e": -1.38}}, "mean_anion_shifts_from_fluorite_A": {"tetragonal_along_a": 0.226, "polar_along_c": 0.094, "antipolar_along_c": 0.083}}, "gap_eV": {"r²SCAN+rVV10": 4.79, "HSE06": 5.94}}}, "with the layers changing roles": {"motion": "The spacer layers turn polar as the polar ones turn into spacers. Halfway is the Pbcn structure, or the tetragonal one where the antipolar shift vanishes.", "barrier_meV_per_formula_unit": {"r²SCAN+rVV10": 65.0, "r²SCAN": 62.5, "PBEsol": 60.0, "LDA": 60.7, "HSE06": 60.0}, "polarisation_uC_per_cm2": {"r²SCAN+rVV10": 44.6, "r²SCAN": 43.1, "PBEsol": 44.7, "LDA": 46.4}, "steepest_slope_as_a_field_there_and_back_MV_per_cm": {"r²SCAN+rVV10": [9.7, 8.8], "r²SCAN": [9.9, 8.4], "PBEsol": [9.1, 7.7], "LDA": [8.3, 7.0]}, "reversed_state's_energy_meV_per_formula_unit": {"r²SCAN+rVV10": 39.0, "r²SCAN": 36.8, "PBEsol": 38.5, "LDA": 43.4}, "antipolar_shift_near_halfway_A": {"r²SCAN+rVV10": 0.07, "r²SCAN": 0.07, "PBEsol": 0.04, "LDA": 0.02}, "r²SCAN+rVV10": {"anions'_mean_travel_against_the_cations_A": 0.495, "effective_charge_of_an_anion_over_that_travel_e": -1.96, "images": {"charge_switched_uC_per_cm2": [0.0, 1.5, 4.5, 7.7, 12.6, 20.3, 33.9, 51.7, 55.5, 61.7, 67.8, 75.0, 80.2, 84.8, 89.2], "energy_meV_per_formula_unit": [0.0, 0.5, 3.8, 9.2, 19.3, 32.2, 43.8, 54.5, 57.5, 62.6, 65.0, 59.5, 50.7, 42.6, 39.0], "largest_force_left_eV_per_A": 0.07}}, "top": {"r²SCAN+rVV10": {"a_b_c_A": [5.22, 5.101, 5.093], "volume_per_cation_site_A3": 33.9, "by_element": {"Y": {"coordination": 6.6, "bond_A": 2.272, "bader_charge_e": 2.25}, "Hf": {"coordination": 6.3, "bond_A": 2.121, "bader_charge_e": 2.73}, "O": {"coordination": 3.3, "bond_A": 2.135, "bader_charge_e": -1.38}}, "mean_anion_shifts_from_fluorite_A": {"tetragonal_along_a": 0.261, "polar_along_c": -0.124, "antipolar_along_c": 0.123}}, "gap_eV": {"r²SCAN+rVV10": 4.54, "HSE06": 5.65}}}, "across the cation planes": {"motion": "The threefold oxygens go on through a plane of cations, by the Pbcm structure. That moves charge the opposite way to the other two routes.", "barrier_meV_per_formula_unit": {"r²SCAN+rVV10": 172.4, "LDA": 169.2, "HSE06": 189.4}, "polarisation_uC_per_cm2": {"r²SCAN+rVV10": 68.1, "r²SCAN": 68.7, "PBEsol": 67.8, "LDA": 68.5}, "reversed_state's_energy_meV_per_formula_unit": {"r²SCAN+rVV10": 38.8, "r²SCAN": 36.4, "PBEsol": 33.6, "LDA": 36.7}, "no_field": "In r²SCAN+rVV10, r²SCAN, PBEsol and LDA the band takes another way, or is too irregular for one.", "r²SCAN+rVV10": {"anions'_mean_travel_against_the_cations_A": 0.738, "effective_charge_of_an_anion_over_that_travel_e": -2.01, "images": {"charge_switched_uC_per_cm2": [0.0, 3.8, 6.5, 16.3, 46.3, 79.0, 99.5, 115.9, 125.4, 131.4, 136.3], "energy_meV_per_formula_unit": [0.0, 16.8, 64.9, 94.1, 143.5, 172.3, 151.9, 120.1, 85.2, 63.2, 38.8], "largest_force_left_eV_per_A": 0.1}}, "top": {"r²SCAN+rVV10": {"a_b_c_A": [5.271, 5.0, 5.082], "volume_per_cation_site_A3": 33.48, "by_element": {"Y": {"coordination": 6.3, "bond_A": 2.26, "bader_charge_e": 2.23}, "Hf": {"coordination": 6.1, "bond_A": 2.112, "bader_charge_e": 2.71}, "O": {"coordination": 3.1, "bond_A": 2.117, "bader_charge_e": -1.37}}, "mean_anion_shifts_from_fluorite_A": {"tetragonal_along_a": 0.307, "polar_along_c": 0.662, "antipolar_along_c": 0.662}}, "gap_eV": {"r²SCAN+rVV10": 3.95, "HSE06": 5.05}}}}, "easiest_uniform_route": {"r²SCAN+rVV10": "with the layers changing roles", "LDA": "with the layers changing roles", "HSE06": "with the layers changing roles"}, "lowest_free_path_found": {"search": "PET-MAD relaxed 8 paths, towards 2 reversed states. The one that was kept, by its r²SCAN+rVV10 top, began as the route with the layers changing roles, taken as a moving front. It has 2 high summits in PET-MAD, of which r²SCAN+rVV10 refined 1.", "barrier_meV_per_formula_unit": {"r²SCAN+rVV10": 46.8, "r²SCAN": 43.9, "PBEsol": 44.2, "LDA": 47.0, "HSE06": 42.4}, "r²SCAN+rVV10": {"barrier_eV_per_cell": 1.5, "barrier_over_the_lowest_uniform_one": 0.72, "rows_of_oxygen_at_the_top": {"under a fifth of the way": 0, "on their way": 5, "over four fifths of the way": 11}}, "top": {"r²SCAN+rVV10": {"a_b_c_A": [5.234, 5.096, 5.1], "volume_per_cation_site_A3": 34.01, "by_element": {"Y": {"coordination": 6.6, "bond_A": 2.279, "bader_charge_e": 2.25}, "Hf": {"coordination": 6.3, "bond_A": 2.118, "bader_charge_e": 2.72}, "O": {"coordination": 3.3, "bond_A": 2.133, "bader_charge_e": -1.38}}, "mean_anion_shifts_from_fluorite_A": {"tetragonal_along_a": 0.289, "polar_along_c": -0.167, "antipolar_along_c": 0.186}}, "gap_eV": {"r²SCAN+rVV10": 4.53, "HSE06": 5.65}}}, "changes": {"from": "HfO2 with Y on 12.5% of the cation sites and compensating vacancies on 3.12% of the O sites, stress-free", "the barrier to uniform reversal with the layers changing roles, in meV per formula unit": {"r²SCAN+rVV10": 15.7, "r²SCAN": 13.7, "PBEsol": 13.8, "HSE06": 14.1, "methods_agree_on_the_sign": "yes"}, "the barrier to uniform reversal across the cation planes, in meV per formula unit": {"r²SCAN+rVV10": -9.3, "LDA": -8.2, "HSE06": -14.7, "methods_agree_on_the_sign": "yes among these, but there is no value in r²SCAN and PBEsol"}, "the barrier on the lowest free path found, in meV per formula unit": {"r²SCAN+rVV10": 11.1, "r²SCAN": 7.8, "PBEsol": 11.3, "LDA": 16.1, "HSE06": 9.8, "methods_agree_on_the_sign": "yes", "note": "The two paths lead to different reversed states, by different routes, which the methods can rank differently. The two paths differ in kind, as only one has its rows in step at its top."}, "the polarisation that reverses across the cation planes, in μC/cm²": {"r²SCAN+rVV10": -2.1, "r²SCAN": -1.8, "PBEsol": -2.1, "LDA": -2.4, "methods_agree_on_the_sign": "yes"}}, "r²SCAN+rVV10_structure_at_the_top_with_the_layers_changing_roles": {"cell_A": [[10.44, 0.0, 0.0], [0.0, 10.201, 0.0], [0.0, 0.0, 10.187]], "fractional_positions": {"Y": "0.0024 0.9871 0.0255; 0.9970 0.0048 0.5244; 0.0000 0.2424 0.2734; 0.9909 0.7502 0.7728", "Hf": "0.9873 0.2516 0.7737; 0.0074 0.4872 0.0244; 0.0021 0.4957 0.5275; 0.9908 0.7437 0.2604; 0.2593 0.0219 0.2509; 0.2305 0.0111 0.7766; 0.2641 0.2653 0.0281; 0.2584 0.2564 0.5283; 0.2452 0.4965 0.2741; 0.2335 0.4901 0.7834; 0.2588 0.7517 0.0229; 0.2511 0.7283 0.5156; 0.5081 0.9876 0.0237; 0.5150 0.0119 0.5126; 0.4941 0.2622 0.2813; 0.4875 0.2522 0.7768; 0.5146 0.4933 0.0329; 0.5123 0.5056 0.5251; 0.4925 0.7593 0.2805; 0.4932 0.7463 0.7816; 0.7496 0.0016 0.2635; 0.7282 0.9900 0.7763; 0.7600 0.2478 0.0261; 0.7603 0.2558 0.5258; 0.7485 0.4878 0.2739; 0.7340 0.4920 0.7802; 0.7570 0.7489 0.0213; 0.7631 0.7459 0.5097", "O": "0.1583 0.1254 0.1193; 0.1163 0.0825 0.3705; 0.1551 0.1334 0.6348; 0.0769 0.0977 0.8594; 0.1209 0.3775 0.1482; 0.1493 0.3783 0.4057; 0.0977 0.3758 0.6555; 0.1405 0.3530 0.9000; 0.1645 0.6176 0.1331; 0.1083 0.6403 0.3912; 0.1616 0.6054 0.6334; 0.0908 0.5956 0.8830; 0.1233 0.8687 0.1752; 0.1632 0.8765 0.6147; 0.1464 0.8612 0.8945; 0.4057 0.1353 0.1313; 0.3523 0.1485 0.3786; 0.4015 0.1242 0.6302; 0.3279 0.1529 0.8728; 0.3670 0.3884 0.1531; 0.3985 0.3907 0.4008; 0.3527 0.3834 0.6504; 0.3926 0.3883 0.9017; 0.4217 0.6448 0.1235; 0.3525 0.6349 0.3693; 0.4077 0.6596 0.6181; 0.3350 0.6428 0.8725; 0.3640 0.8846 0.1378; 0.3795 0.8844 0.4077; 0.3880 0.8922 0.8735; 0.6529 0.0984 0.1173; 0.6006 0.1227 0.3719; 0.6570 0.1153 0.6260; 0.5739 0.1019 0.8727; 0.6129 0.3555 0.1494; 0.6414 0.3758 0.4013; 0.5983 0.3706 0.6491; 0.6384 0.3578 0.8994; 0.6701 0.5956 0.1225; 0.6006 0.6241 0.3823; 0.6582 0.6188 0.6333; 0.5828 0.6012 0.8779; 0.6079 0.8561 0.1453; 0.6453 0.8772 0.3961; 0.5680 0.8805 0.6513; 0.6310 0.8554 0.8985; 0.8874 0.1275 0.1305; 0.8435 0.1243 0.3851; 0.9061 0.1620 0.6210; 0.8239 0.1416 0.8638; 0.8604 0.3798 0.1494; 0.8913 0.3791 0.4070; 0.8497 0.3954 0.6515; 0.8914 0.3749 0.9051; 0.9148 0.6332 0.1192; 0.8496 0.6258 0.3700; 0.9101 0.6448 0.6097; 0.8338 0.6277 0.8791; 0.8547 0.8666 0.1521; 0.9070 0.8620 0.3933; 0.8351 0.8862 0.6400; 0.8696 0.8802 0.8958"}}, "notes_on_the_results": {"doubts": ["In r²SCAN the band across the cation planes settled on another way than in r²SCAN+rVV10, so its top (178.0 meV per formula unit) isn't counted as this route's barrier.", "In PBEsol the band across the cation planes settled on another way than in r²SCAN+rVV10, so its top (165.8 meV per formula unit) isn't counted as this route's barrier."]}, "run_times": ["tighter r²SCAN+rVV10 relaxations of the phases in our DFT code, 4 runs (94 atoms): 71 to 135 s each on 8 vCPUs (AMD EPYC, Intel Xeon).", "one route's r²SCAN+rVV10 relaxations and elastic bands in our DFT code, with starts and steps from PET-MAD, 3 runs (94 atoms): 848 to 4,170 s each on 8 vCPUs (AMD EPYC, Intel Xeon).", "a search for paths with PET-MAD, and its r²SCAN+rVV10 saddles in our DFT code, 2 runs (94 atoms): 1,628 to 1,888 s each on 16 vCPUs (Intel Xeon).", "r²SCAN+rVV10 single points in our DFT code, with a search for lower electronic states and Bader charges (94 atoms): 2,078 s on 8 vCPUs (AMD EPYC).", "the phases, bands and saddle relaxed again in r²SCAN, in our DFT code, with steps from PET-MAD (94 atoms): 3,019 s on 8 vCPUs (AMD EPYC).", "tighter r²SCAN relaxations of the phases in our DFT code (94 atoms): 298 s on 8 vCPUs (AMD EPYC).", "r²SCAN single points in our DFT code, with a search for lower electronic states (94 atoms): 1,070 s on 8 vCPUs (Intel Xeon).", "the phases, bands and saddle relaxed again in PBEsol, in our DFT code, with steps from PET-MAD (94 atoms): 2,152 s on 8 vCPUs (AMD EPYC).", "tighter PBEsol relaxations of the phases in our DFT code (94 atoms): 212 s on 8 vCPUs (Intel Xeon).", "PBEsol single points in our DFT code, with a search for lower electronic states (94 atoms): 149 s on 8 vCPUs (AMD EPYC).", "the phases, bands and saddle relaxed again in LDA, in our DFT code, with steps from PET-MAD (94 atoms): 809 s on 8 vCPUs (Intel Xeon).", "tighter LDA relaxations of the phases in our DFT code (94 atoms): 155 s on 8 vCPUs (AMD EPYC).", "LDA single points in our DFT code, with a search for lower electronic states (94 atoms): 247 s on 8 vCPUs (Intel Xeon).", "HSE06 single points in our DFT code, with a search for lower electronic states (94 atoms): 2,643 s on 16 vCPUs (AMD EPYC).", "r²SCAN+rVV10 single points in our DFT code, with a search for lower electronic states and Berry phases (94 atoms): 4,045 s on 8 vCPUs (Intel Xeon).", "r²SCAN single points in our DFT code, with a search for lower electronic states and Berry phases (94 atoms): 2,348 s on 8 vCPUs (Intel Xeon).", "PBEsol single points in our DFT code, with a search for lower electronic states and Berry phases (94 atoms): 704 s on 8 vCPUs (AMD EPYC).", "LDA single points in our DFT code, with a search for lower electronic states and Berry phases (94 atoms): 460 s on 8 vCPUs (AMD EPYC)."]}